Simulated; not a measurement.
{"formula": "Ba2Au4InSi3", "space_group": "P-4m2", "property": "electric field gradients and quadrupole couplings", "method": {"name": "r²SCAN", "program": "dft", "known_error": "These runs use's own PAW data, which differ from the ground state's."}, "notes": ["The gradients are for atoms at rest. Vzz is the tensor's principal value of largest size. A coupling is the size of eQVzz/h, for the isotope's tabulated quadrupole moment Q (Stone, IAEA, INDC(NDS)-0833, 2021). A site's number counts its element's sites in the structure's order.", "Spin–orbit coupling is left out, which can move the gradients at and beside Au and In. In our tests it moved some heavy elements' by next to nothing, and Bi's in Bi₂Se₃ by over half."], "caution": "Some of these results are doubtful; see the notes after them.", "values": {"sites": {"Ba": {"Vzz_1e21_V_per_m2": 4.37, "asymmetry": 0.42, "isotope": "137Ba", "quadrupole_coupling_size_MHz": 24.9, "highest_NQR_line_MHz": 12.8}, "Au1": {"Vzz_1e21_V_per_m2": -1.86, "asymmetry": 0.0, "Vzz_axis": "along c", "isotope": "197Au", "quadrupole_coupling_size_MHz": 24.6, "highest_NQR_line_MHz": 12.3}, "Au2": {"Vzz_1e21_V_per_m2": -0.52, "asymmetry": 0.0, "Vzz_axis": "along c", "isotope": "197Au", "quadrupole_coupling_size_MHz": 6.83, "highest_NQR_line_MHz": 3.42}, "Au3": {"Vzz_1e21_V_per_m2": -9.53, "asymmetry": 0.67, "Vzz_axis": "along c (towards a neighbouring Si)", "isotope": "197Au", "quadrupole_coupling_size_MHz": 126, "highest_NQR_line_MHz": 67.6}, "In": {"Vzz_1e21_V_per_m2": -8.29, "asymmetry": 0.0, "isotope": "115In", "quadrupole_coupling_size_MHz": 155, "highest_NQR_line_MHz": 25.8}, "Si1": {"Vzz_1e21_V_per_m2": -2.47, "asymmetry": 0.0}, "Si2": {"Vzz_1e21_V_per_m2": -0.52, "asymmetry": 0.9}}}, "structure": {"cell": {"a": 4.567, "c": 10.757}, "sites": [["Ba", "2g", 0, 0.5, 0.2419], ["Au", "1a", 0, 0, 0], ["Au", "1b", 0.5, 0.5, 0], ["Au", "2g", 0, 0.5, 0.6436], ["In", "1c", 0.5, 0.5, 0.5], ["Si", "1d", 0, 0, 0.5], ["Si", "2g", 0, 0.5, 0.8803]], "relaxed_in": "r²SCAN", "starting_structure": "a calculated one from the Alexandria database"}, "ground_state": {"method": "r²SCAN", "program": "dft", "energy_above_hull_meV_per_atom": 61, "magnetic_order": "none"}, "notes_on_the_results": {"notes": ["At Au1, a coarser mesh of k-points changes the gradient by 8%.", "By Löwdin's projections in the DFT code, Au1's d orbitals hold 9.58 electrons, and dxy + dx²−y² − (dxz + dyz)/2 − dz² is +0.01, with z along the axis of Vzz; Au2's d orbitals hold 9.58 electrons, and dxy + dx²−y² − (dxz + dyz)/2 − dz² is 0.00, with z along the axis of Vzz; Au3's d orbitals hold 9.57 electrons, and dxy + dx²−y² − (dxz + dyz)/2 − dz² is +0.01, with z along the axis of Vzz. These counts move charge from anions to cations, so they compare only between sites with like neighbours, and to about 0.03 electron. A positive imbalance makes Vzz more positive, but uneven p orbitals, which aren't counted, often outweigh it.", "The gradient at Au1, Au2 and Au3 is less sure than the known error says. Those of linear gold(I) were 11 to 38% too small, and those of square-planar gold(III) up to 1.9 mm/s off, most of all where the measured one is near zero.", "At Ba, In, Si1 and Si2, a coarser mesh of k-points may change the gradient by up to a quarter, or by 0.04 × 10²¹ V/m² where it is small.", "Where the asymmetry is near 1, Vzz's sign and axis say little."]}, "run_times": {"this_property": ["r²SCAN single point with electric field gradients (10 atoms, 1,690 k-points): 3.0 min on 4 vCPUs (Intel Xeon).", "r²SCAN single point with electric field gradients on a coarser k-mesh as a check (10 atoms, 784 k-points): 29 s on 4 vCPUs (AMD EPYC).", "r²SCAN single point (10 atoms, 384 k-points): 30 s on 4 vCPUs (AMD EPYC).", "Together these used 16 vCPU-minutes."]}}